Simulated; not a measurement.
{"series": "Permittivity and gap: Ruddlesden–Popper A₃Hf₂O₇, as a (001) film at +2% biaxial strain", "what_changes": "A", "about": "These values are gathered from the members' own records, and the series may have further members that aren't given here. A pair of members is compared in the methods that have both. The methods disagree on it if two put it in opposite orders, each by more than any stated margin, and it's otherwise too close to tell if one is within that margin. Signs are counted likewise. A percentage is null where the mean size is within the margin. Agreement between methods doesn't show that they're right.", "quantities": [{"quantity": "1000 over the static permittivity normal to the film", "methods_and_checks": ["DFT in VASP at 0 K, in small ordered cells, from structures that the learned potential PET-MAD proposed. Each functional has its own relaxations. A ferroelectric cell's permittivity is that of one frozen domain. So a dopant or strain that makes it more polar can lower it here, and yet raise it at room temperature, by bringing the Curie point nearer. No such permittivity has a check against measurements. Of the checks against measurements that bear on such cells, r²SCAN+rVV10 passed 2 and missed 1, as the members' records say."], "members": [{"member": "Ba", "note": "Its own record lists a doubt.", "r²SCAN+rVV10": 52.6, "PBEsol": 48.0, "LDA": 50.4}, {"member": "Ca", "note": "By formal charges, its ions' shifts give a polarisation in µC/cm² of 14.1 in r²SCAN+rVV10, 14.7 in PBEsol and 15.2 in the LDA.", "r²SCAN+rVV10": 58.4, "PBEsol": 53.0, "LDA": 54.2}, {"member": "Sr", "note": "By formal charges, its ions' shifts give a polarisation in µC/cm² of 5.3 in r²SCAN+rVV10, 7.3 in PBEsol and 7.8 in the LDA. Its own record lists a doubt.", "r²SCAN+rVV10": 62.8, "PBEsol": 59.8, "LDA": 62.8}], "agreement": {"margin": 0.6, "all methods": {"on_each_member's_sign": {"agree": 3, "disagree": 0}, "on_each_pair's_order": {"agree": 3, "disagree": 0}}, "PBEsol against r²SCAN+rVV10": {"on_each_member's_sign": {"agree": 3, "disagree": 0}, "on_each_pair's_order": {"agree": 3, "disagree": 0}, "mean_difference": -4.33, "mean_absolute_difference_as_percent_of_the_mean_size": 7.5, "mean_absolute_difference_in_changes_between_members_as_percent_of_their_mean_size": 23.5}, "LDA against r²SCAN+rVV10": {"on_each_member's_sign": {"agree": 3, "disagree": 0}, "on_each_pair's_order": {"agree": 3, "disagree": 0}, "mean_difference": -2.13, "mean_absolute_difference_as_percent_of_the_mean_size": 3.7, "mean_absolute_difference_in_changes_between_members_as_percent_of_their_mean_size": 41.2}}}, {"quantity": "1000 over the mean static permittivity", "methods_and_checks": ["DFT in VASP at 0 K, in small ordered cells, from structures that the learned potential PET-MAD proposed. Each functional has its own relaxations. A ferroelectric cell's permittivity is that of one frozen domain. So a dopant or strain that makes it more polar can lower it here, and yet raise it at room temperature, by bringing the Curie point nearer. No such permittivity has a check against measurements. Of the checks against measurements that bear on such cells, r²SCAN+rVV10 passed 2 and missed 1, as the members' records say."], "members": [{"member": "Ba", "note": "Its own record lists a doubt.", "r²SCAN+rVV10": 24.9, "PBEsol": 18.1, "LDA": 19.4}, {"member": "Ca", "note": "By formal charges, its ions' shifts give a polarisation in µC/cm² of 14.1 in r²SCAN+rVV10, 14.7 in PBEsol and 15.2 in the LDA.", "r²SCAN+rVV10": 43.0, "PBEsol": 38.5, "LDA": 41.7}, {"member": "Sr", "note": "By formal charges, its ions' shifts give a polarisation in µC/cm² of 5.3 in r²SCAN+rVV10, 7.3 in PBEsol and 7.8 in the LDA. Its own record lists a doubt.", "r²SCAN+rVV10": 32.1, "PBEsol": 31.8, "LDA": 35.9}], "agreement": {"margin": 0.5, "all methods": {"on_each_member's_sign": {"agree": 3, "disagree": 0}, "on_each_pair's_order": {"agree": 3, "disagree": 0}}, "PBEsol against r²SCAN+rVV10": {"on_each_member's_sign": {"agree": 3, "disagree": 0}, "on_each_pair's_order": {"agree": 3, "disagree": 0}, "mean_difference": -3.87, "mean_absolute_difference_as_percent_of_the_mean_size": 11.6, "mean_absolute_difference_in_changes_between_members_as_percent_of_their_mean_size": 35.9}, "LDA against r²SCAN+rVV10": {"on_each_member's_sign": {"agree": 3, "disagree": 0}, "on_each_pair's_order": {"agree": 3, "disagree": 0}, "mean_difference": -1.0, "mean_absolute_difference_as_percent_of_the_mean_size": 10.6, "mean_absolute_difference_in_changes_between_members_as_percent_of_their_mean_size": 51.4}}}, {"quantity": "the permittivity between fields of ±1 MV/cm normal to the film", "methods_and_checks": ["DFT in VASP at 0 K, in small ordered cells, from structures that the learned potential PET-MAD proposed. Each functional has its own relaxations. For such cells it has no check against measurements."], "members": [{"member": "Ba", "note": "Its own record lists a doubt.", "r²SCAN+rVV10": 19.0, "PBEsol": 20.8, "LDA": 19.8}, {"member": "Ca", "r²SCAN+rVV10": 17.1, "PBEsol": 18.8, "LDA": 18.4}, {"member": "Sr", "note": "Its own record lists a doubt.", "r²SCAN+rVV10": 15.9, "PBEsol": 16.7, "LDA": 15.9}], "agreement": {"margin": 0.6, "all methods": {"on_each_member's_sign": {"agree": 3, "disagree": 0}, "on_each_pair's_order": {"agree": 3, "disagree": 0}}, "PBEsol against r²SCAN+rVV10": {"on_each_member's_sign": {"agree": 3, "disagree": 0}, "on_each_pair's_order": {"agree": 3, "disagree": 0}, "mean_difference": 1.43, "mean_absolute_difference_as_percent_of_the_mean_size": 8.3, "mean_absolute_difference_in_changes_between_members_as_percent_of_their_mean_size": 32.3}, "LDA against r²SCAN+rVV10": {"on_each_member's_sign": {"agree": 3, "disagree": 0}, "on_each_pair's_order": {"agree": 3, "disagree": 0}, "mean_difference": 0.7, "mean_absolute_difference_as_percent_of_the_mean_size": 4.0, "mean_absolute_difference_in_changes_between_members_as_percent_of_their_mean_size": 41.9}}}, {"quantity": "the gap, in eV", "methods_and_checks": ["DFT in VASP at 0 K, in small ordered cells, from structures that the learned potential PET-MAD proposed. Each functional has its own relaxations, but for the hybrids and any G₀W₀, which are on the r²SCAN+rVV10 structures. Of the checks against measurements that bear on such cells, HSE06 passed 1 and missed none, as the members' records say."], "members": [{"member": "Ba", "note": "Its own record lists a doubt.", "r²SCAN+rVV10": 3.97, "PBEsol": 3.39, "LDA": 3.33, "HSE06": 5.0, "dielectric-dependent hybrid": 5.48}, {"member": "Ca", "r²SCAN+rVV10": 4.89, "PBEsol": 4.29, "LDA": 4.24, "HSE06": 6.02, "dielectric-dependent hybrid": 6.68}, {"member": "Sr", "note": "Its own record lists a doubt.", "r²SCAN+rVV10": 4.47, "PBEsol": 3.92, "LDA": 3.89, "HSE06": 5.54, "dielectric-dependent hybrid": 6.18}], "agreement": {"margin": 0.02, "all methods": {"on_each_member's_sign": {"agree": 3, "disagree": 0}, "on_each_pair's_order": {"agree": 3, "disagree": 0}}, "PBEsol against r²SCAN+rVV10": {"on_each_member's_sign": {"agree": 3, "disagree": 0}, "on_each_pair's_order": {"agree": 3, "disagree": 0}, "mean_difference": -0.577, "mean_absolute_difference_as_percent_of_the_mean_size": 13.0, "mean_absolute_difference_in_changes_between_members_as_percent_of_their_mean_size": 5.4}, "LDA against r²SCAN+rVV10": {"on_each_member's_sign": {"agree": 3, "disagree": 0}, "on_each_pair's_order": {"agree": 3, "disagree": 0}, "mean_difference": -0.623, "mean_absolute_difference_as_percent_of_the_mean_size": 14.0, "mean_absolute_difference_in_changes_between_members_as_percent_of_their_mean_size": 7.6}, "HSE06 against r²SCAN+rVV10": {"on_each_member's_sign": {"agree": 3, "disagree": 0}, "on_each_pair's_order": {"agree": 3, "disagree": 0}, "mean_difference": 1.08, "mean_absolute_difference_as_percent_of_the_mean_size": 24.2, "mean_absolute_difference_in_changes_between_members_as_percent_of_their_mean_size": 10.9}, "dielectric-dependent hybrid against r²SCAN+rVV10": {"on_each_member's_sign": {"agree": 3, "disagree": 0}, "on_each_pair's_order": {"agree": 3, "disagree": 0}, "mean_difference": 1.67, "mean_absolute_difference_as_percent_of_the_mean_size": 37.6, "mean_absolute_difference_in_changes_between_members_as_percent_of_their_mean_size": 30.4}}}]}